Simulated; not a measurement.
{"formula": "HfNi5As", "space_group": "P4/mmm", "property": "plasma frequency and Fermi velocity", "method": {"name": "r²SCAN", "program": "The DFT code and BoltzTraP2 26.3.1", "known_error": "In our tests on 28 metals, its plasma frequencies missed the measured ones by 13% in the median and were mostly too high, most of all in the magnets Fe and FeSn, at 1.7 and 2.6 times the measured."}, "notes": ["BoltzTraP2 interpolated the bands from 525 irreducible k-points. The sums over the Fermi surface are at 300 K, without spin–orbit coupling. The plasma frequency is Drude's, unscreened. All electrons are taken to have one mean free path λ, which isn't calculated. Correlations that make electrons heavier are left out."], "values": {"plasma_frequency_eV": 2.56, "rms_fermi_velocity_1e5_m_per_s": 2.41, "resistivity_times_mean_free_path_1e-16_ohm_m2": 21.1, "lowest_plasma_frequency_eV": 2.5, "highest_plasma_frequency_eV": 2.59, "resistivity_times_mean_free_path_along_best_axis_1e-16_ohm_m2": 18.9, "resistivity_times_mean_free_path_along_worst_axis_1e-16_ohm_m2": 27.8}, "structure": {"cell": {"a": 3.718, "c": 6.543}, "sites": [["Hf", "1a", 0, 0, 0], ["Ni", "1c", 0.5, 0.5, 0], ["Ni", "4i", 0, 0.5, 0.2832], ["As", "1d", 0.5, 0.5, 0.5]], "relaxed_in": "r²SCAN", "starting_structure": "a calculated one from the Alexandria database"}, "ground_state": {"method": "r²SCAN", "program": "dft", "energy_above_hull_meV_per_atom": 53, "magnetic_order": "none"}, "notes_on_the_results": {"notes": ["The plasma frequency is 2.59 eV in the ab plane and 2.50 along c, with a root mean square of 2.56. On their own k-mesh, these sums have 0.56 states per eV and atom at the Fermi level.", "The resistivity times λ is 18.9 × 10⁻¹⁶ Ω m² in the ab plane and 27.8 along c, with a harmonic mean of 21.1."]}, "run_times": {"this_property": ["r²SCAN single point with band energies, 4 runs (7 atoms, 486 k-points): from 11 s (bands at 90 k-points) to 34 s (bands at 320 k-points) on 4 vCPUs (AMD EPYC), summing to 93 s.", "r²SCAN single point with band energies (7 atoms, 486 k-points, bands at 525 k-points): 11 s on 16 vCPUs (AMD EPYC).", "BoltzTraP2, band interpolation and Boltzmann transport, 3 runs (7 atoms): from 3 s (3 bands, 90 irreducible k-points) to 7 s (4 bands, 525 irreducible k-points) on 4 vCPUs, summing to 14 s.", "Together these used 10 vCPU-minutes."]}}